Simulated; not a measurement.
{"formula": "Co3MnO8", "space_group": "P6_3mc", "property": "lattice thermal conductivity", "of": {"temperature_K": 600}, "method": {"name": "the phonons' Boltzmann equation with three-phonon, four-phonon and isotope scattering but none by spins, and wave-like tunnelling between branches, on forces from r²SCAN+U", "program": "The DFT code, phono3py 4.13 and FourPhonon 1.3, with our own scripts for the force constants", "known_error": "Our test against measurement left out runs that failed such a check."}, "notes": ["The forces are those of the antiferromagnetic state that was calculated, at 0 K. Heat that the spins carry is left out, and so is their scattering of phonons. That scattering would lower the lattice's part, above all where the spins are disordered. In our test at 300 K, MnF₂, MnO and MnTe, and NiO and Fe₂O₃ with a U, came out at 0.7 to 1.4 times their measured conductivities, but Cr₂O₃ at 3.4 times.", "The crystal is taken as perfectly ordered, and any mixing of its elements on one kind of site, as in a solid solution, would usually lower the conductivity, and greatly if their masses differ widely.", "An element's sites are numbered in the order in which the structure lists them.", "Wavevectors q are in the reciprocal axes of the conventional cell.", "The remaining notes are on the crystal's structure and ground state.", "In our tests on oxides, the gap in r²SCAN with a U missed measured ones by 0.5 eV on average, and was about as often too wide as too narrow.", "r²SCAN+U can choose the wrong magnetic order, or give one to a crystal that really has none."], "caution": "Some of these results are doubtful; see the notes after them.", "structure": {"cell": {"a": 5.559, "c": 8.557}, "sites": [["Co", "6c", 0.1673, 0.8327, 0], ["Mn", "2b", "1/3", "2/3", 0.2747], ["O", "2a", 0, 0, 0.1122], ["O", "2b", "1/3", "2/3", 0.8881], ["O", "6c", 0.1651, 0.8349, 0.3943], ["O", "6c", 0.4808, 0.5192, 0.1285]], "relaxed_in": "r²SCAN+U (U = 2.3 eV on Co and 1.7 eV on Mn)", "starting_structure": "a calculated one from the Materials Project"}, "values": {"conductivity_W_per_m_K": null}, "ground_state": {"method": "r²SCAN+U", "program": "dft", "energy_above_hull_meV_per_atom": 153, "magnetic_order": "antiferromagnetic"}, "notes_on_the_results": {"notes": ["The conductivity isn't settled, since the fitted force constants miss the cubic forces by 29.9%, where the limit is 25%. That is a failure of the fit, which in a magnet or a metal can come of the electrons changing their state as the atoms move.", "The solution itself came to 10.4 W/(m K), as a mean over directions. That and the figures below may be far off, and count as no values. The force constants were fitted to the forces in 58 randomly displaced supercells, with Born charges found by perturbation theory with PBEsol+U, on the crystal as relaxed in that, with a U of 3.32 eV on Co and 3.9 eV on Mn.", "By direction, the solution came to 10.9 W/(m K) in the plane of a and b, and 9.41 along c.", "The heat capacity is 3.90 MJ/(m³ K). In displacements as large as classical thermal motion's, the cubic forces are 19% of the harmonic ones. The strongest bonds set that figure, which says little of a loosely held atom. Over all the modes, most of which carry little heat, the phonons' widths are on average 1.6% of their frequencies. Four-phonon collisions make 3% of the scattering of those that carry the heat.", "Half of the heat is carried by phonons below 89 cm⁻¹, and nine tenths below 207, in a spectrum that reaches 730. Half is carried by free paths of over 35 nm, in modes that hold 0.79% of the heat capacity. Half is carried by phonons that are faster than 4.0 km/s, and half by those that live longer than 7.9 ps. These medians follow whichever modes still carry the heat, so more scattering can raise them.", "By frequency, in steps of 50 cm⁻¹ from zero, the shares of the heat are 15, 42, 25, 8, 4 and 2%, with 5% above 300. By branch, counted from the lowest at each wavevector, the first 6 carry 23, 22, 28, 6, 8 and 3%, and the other 66 together 11%.", "These are the 8 modes with the largest shares of the heat on this mesh of 245 wavevectors, each with its number of equivalent wavevectors, its frequency, speed and lifetime, and their joint share: branch 3 at q = (1/7, 0, 0), ×6, 75 cm⁻¹, 7.5 km/s, 17 ps, 8.3%; branch 3 at q = (1/7, 0, 1/5), ×12, 90 cm⁻¹, 7.0 km/s, 9.8 ps, 6.7%; branch 1 at q = (1/7, 0, 1/5), ×12, 50 cm⁻¹, 3.9 km/s, 24 ps, 5.1%; branch 2 at q = (1/7, 0, 1/5), ×12, 53 cm⁻¹, 4.2 km/s, 18 ps, 4.4%; branch 2 at q = (1/7, 0, 0), ×6, 43 cm⁻¹, 4.3 km/s, 25 ps, 4.0%; branch 3 at q = (0, 0, 1/5), ×2, 51 cm⁻¹, 6.5 km/s, 37 ps, 3.6%; branch 1 at q = (1/7, 0, 2/5), ×12, 73 cm⁻¹, 4.0 km/s, 18 ps, 3.2%; branch 1 at q = (1/7, 0, 0), ×6, 40 cm⁻¹, 4.1 km/s, 20 ps, 2.9%. The modes nearest Γ also stand for the longer waves that the mesh misses, so their shares, and those of the lowest frequencies, depend on the mesh.", "It would be 3% higher without four-phonon scattering, the same with one isotope of each element, and the same by relaxation times, which treat every collision as resisting the flow. Tunnelling between modes gives 6% of it, or 0.59 W/(m K), which is left out of the shares of the heat above. Our own correction for the longest sound waves, which phono3py's mesh samples poorly, gives 15% of the conductivity. In grains of 100 nm, whose walls scatter every phonon, it is 7.10 W/(m K), or 68% as much. That includes 0.60 W/(m K) of tunnelling, which was calculated again with the walls' scattering added to the modes' widths. Of the heat in those grains, tunnelling aside, half is carried below 112 cm⁻¹ and nine tenths below 246, and the lowest three branches carry 64%. With tunnelling, the conductivity within such a grain is 7.61 W/(m K) along a, 7.61 along b and 6.07 along c. Tunnelling isn't calculated again for the mean values without four-phonon scattering and with one isotope of each element, but is held at 0.59 W/(m K).", "By the fitted force constants, the lowest optical mode at Γ is 123 cm⁻¹, moving the atoms mostly perpendicular to c, with 64% of its kinetic energy on Co and 34% on O (14% on O3); and the lowest mode of the waves that double the cell, at A, is 74 cm⁻¹, moving the atoms mostly perpendicular to c, with 52% of its kinetic energy on Co, 35% on O (14% on O3 and 12% on O4) and 13% on Mn. A mode can be low because its atoms are heavy, so these shares needn't show which atom is held most loosely.", "A separate calculation of its harmonic spectrum, by frozen waves, found no imaginary mode at its own wavevectors."]}, "run_times": {"this_property": ["Drawing of randomly displaced supercells: 3 s on 4 vCPUs (Intel Xeon).", "r²SCAN+U single point, 62 runs (spin-polarised): from 39 s (72 atoms, 2×2×2 k-mesh) to 6.9 min (120 atoms, 18 k-points) on 16 vCPUs (AMD EPYC), summing to 2.4 h.", "PBEsol+U single point, 4 runs (24 atoms, 48 k-points, spin-polarised): from 14 s (light settings) to 19 s on 4 vCPUs (AMD EPYC), summing to 65 s.", "PBEsol+U single point, 2 runs (24 atoms, spin-polarised): 20 s (245 k-points) and 23 s (288 k-points) on 16 vCPUs (AMD EPYC).", "PBEsol+U search for the lowest filling of the orbitals, 2 runs (24 atoms, 18 k-points, spin-polarised, light settings): 24 to 83 s each on 4 vCPUs (AMD EPYC).", "PBEsol+U relaxation (24 atoms, 108 k-points, spin-polarised, 6 steps): 22 s on 16 vCPUs (AMD EPYC).", "PBEsol+U single point with band energies, 2 runs (24 atoms, 245 k-points, spin-polarised): 26 s (bands at 31 k-points) and 41 s (bands at 106 k-points) on 16 vCPUs (AMD EPYC).", "PBEsol+U DFPT permittivity and Born charges with their ground state (24 atoms, 144 k-points, 144-point k-mesh for the field's response in a reduced basis, spin-polarised): 7.5 min on 16 vCPUs (AMD EPYC).", "phono3py and FourPhonon, phonon Boltzmann transport with three-phonon scattering and randomly sampled four-phonon processes, after a fit of force constants to given forces (24 atoms, 245 three-phonon q-points): 5.2 min on 16 vCPUs (Intel Xeon).", "Together these used 42 vCPU-hours."]}}